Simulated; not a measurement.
{"formula": "BiSn4Te3", "space_group": "I4/mmm", "property": "relaxed structure and formation energy", "method": {"name": "r²SCAN+rVV10", "program": "our DFT code"}, "notes": ["A learned potential took the relaxation's first steps, and DFT finished it. No distortion of lower symmetry was looked for, except any that an order of spins or orbitals brings, so the crystal may be unstable against one.", "The values with spin–orbit coupling rest on a further run, with no atom moved. All the others leave it out. In our tests on six compounds, our DFT code and VASP differed by 0.01 eV per atom on average in the coupling's effect on the formation energy.", "The hull is built from a list of measured and predicted phases of these elements, in the same method. Most of those were relaxed by a learned potential and then loosely by DFT, which in a few left the potential's cell as it was.", "Without spin–orbit coupling, which lowers free atoms of Tl, Pb, Bi and Po, the cohesive energy is too high.", "The states at the Fermi level are averaged over about 0.1 eV.", "A label such as Sn1 counts that element's sites, in the structure's order.", "The formation energy is relative to rhombohedral Bi, grey Sn and trigonal Te.", "Our list of phases has no other structure of this formula, so none was compared."], "values": {"formation_energy_eV_per_atom": -0.173, "energy_above_hull_meV_per_atom": 40, "cohesive_energy_eV_per_atom": 3.16, "band_gap_eV": 0.0, "states_at_fermi_level_per_eV_per_atom": 0.42, "unenhanced_sommerfeld_coefficient_mJ_per_K2_per_mol_of_atoms": 0.99, "density_g_per_cm3": 7.07, "volume_Å3_per_atom": 31.34, "magnetic_order": "none", "formation_energy_with_spin_orbit_eV_per_atom": -0.162, "band_gap_with_spin_orbit_eV": 0.0, "states_at_fermi_level_with_spin_orbit_per_eV_per_atom": 0.47, "dimensions_of_bonding": 3, "is_polar": false, "nearest_neighbours_Å": {"Bi–Sn": 3.14, "Sn–Te": 3.14}, "neighbours": {"Bi": "6 Sn (4 at 3.14 and 2 at 3.16 Å) [octahedron]", "Sn1": "2 Bi at 3.14 Å and 4 Te (2 at 3.14 and 2 at 3.17 Å)", "Sn2": "5 Te (4 at 3.14 and 1 at 3.19 Å) and 1 Bi at 3.16 Å", "Te1": "6 Sn (4 at 3.14 and 2 at 3.19 Å)", "Te2": "6 Sn (4 at 3.14 and 2 at 3.17 Å)"}, "lowest_mixture_of_other_formulas": [{"formula": "SnTe", "space_group": "Fm-3m", "share_of_atoms": 0.75, "formation_energy_eV_per_atom": -0.283, "structure_is_from": "the Materials Project"}, {"formula": "Bi", "share_of_atoms": 0.125}, {"formula": "Sn", "share_of_atoms": 0.125}], "energy_above_that_mixture_meV_per_atom": 40}, "structure": {"cell": {"a": 6.286, "c": 12.69}, "sites": [["Bi", "2a", 0, 0, 0], ["Sn", "4c", 0, 0.5, 0], ["Sn", "4e", 0, 0, 0.2488], ["Te", "2b", 0, 0, 0.5], ["Te", "4d", 0, 0.5, 0.25]], "relaxed_in": "r²SCAN+rVV10", "before_relaxation": {"source": "a calculated one from the Alexandria database", "space_group": "Pmmn", "origin_choice": 2, "cell": {"a": 6.348, "b": 12.844, "c": 6.365}, "sites": [["Bi", "2a", 0.25, 0.25, 0.2346], ["Sn", "2a", 0.25, 0.25, 0.7337], ["Sn", "2b", 0.25, 0.75, 0.7384], ["Sn", "4e", 0.25, 0.0019, 0.2478], ["Te", "2b", 0.25, 0.75, 0.2486], ["Te", "4e", 0.25, 0.5001, 0.7484]]}}, "notes_on_the_results": {"notes": ["The crystal's relaxation began in space group Pmmn with 16 atoms in the primitive cell, and ended within 0.03 Å of the higher symmetry of space group I4/mmm.", "Through its 4 Te, Sn1 shares edges with 4 Sn, and corners with 12 Sn (Sn–Te–Sn 90 to 180°). Through its 5 Te, Sn2 shares edges with 8 Sn, and corners with 9 Sn (Sn–Te–Sn 90 to 180°). That count leaves out Bi.", "No lower state came from starting with parallel or opposed spins."], "on_the_method": {"known_error": "On compounds with a large volume per atom in our tests, it missed measured formation enthalpies by 0.06 eV per atom and volumes by 1.7% on average. Its competing phases and elements may have used any of our builds. Put on one zero, their energies agreed within 0.13 meV per atom in nine of ten, but about one magnetic run in fifty ended in another state."}}, "run_times": {"relaxation_and_ground_state": ["The learned potential PET-MAD, first guess at the structure, which DFT may not use (16 atoms): 18 s on 4 vCPUs (AMD EPYC).", "Our DFT code, r²SCAN+rVV10 single point, 8 runs: from 10 s (8 atoms, 36 k-points, spin-polarised) to 34 s (16 atoms, 18 k-points, spin-polarised) on 4 vCPUs (Intel Xeon), summing to 2.6 min.", "Our DFT code, r²SCAN+rVV10 single point, 9 runs (spin-polarised, light settings): from 7 s (16 atoms, 64 k-points) to 42 s (32 atoms, 32 k-points) on 16 vCPUs, summing to 2.6 min.", "Our DFT code, r²SCAN+rVV10 relaxation, 5 runs: from 11 s (8 atoms, 392 k-points, 4 steps) to 58 s (16 atoms, 180 k-points, 5 steps) on 16 vCPUs (Intel Xeon), summing to 2.9 min.", "Our DFT code, r²SCAN+rVV10 single point with band energies (8 atoms, 200 k-points, bands at 99 k-points): 6 s on 16 vCPUs (AMD EPYC).", "Our DFT code, r²SCAN+rVV10 single point with density of states (8 atoms, 75 k-points, 600-point k-mesh for the density of states): 18 s on 4 vCPUs (Intel Xeon).", "Our DFT code, r²SCAN+rVV10+SOC single point with density of states (8 atoms, 75 k-points, 600-point k-mesh for the density of states): 21 s on 16 vCPUs (Intel Xeon).", "Together these used 1.8 vCPU-hours."]}}